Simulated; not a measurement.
{"formula": "BaGaAlO4", "space_group": "C2", "property": "relaxed structure and formation energy", "method": {"name": "r²SCAN", "program": "dft", "known_error": "On oxides and halides in our tests, it missed measured formation enthalpies by 0.07 eV per atom and volumes by 1% on average. Its competing phases and elements may have used any of our builds. Put on one zero, their energies agreed within 0.13 meV per atom in nine of ten, but about one magnetic run in fifty ended in another state."}, "notes": ["A learned potential took the relaxation's first steps, and DFT finished it. No distortion of lower symmetry was looked for, except any that an order of spins or orbitals brings, so the crystal may be unstable against one.", "The hull is built from a list of measured and predicted phases of these elements, in the same method. Most of those were relaxed by a learned potential and then loosely by DFT, which in a few left the potential's cell as it was.", "A label such as O1 counts that element's sites, in the structure's order.", "The formation energy is relative to bcc Ba, α-Ga, fcc Al and O₂ molecules.", "Our list of phases has no other structure of this formula, so none was compared.", "The gap in r²SCAN is typically 20 to 30% too narrow, by our tests."], "values": {"formation_energy_eV_per_atom": -2.876, "energy_above_hull_meV_per_atom": 14, "cohesive_energy_eV_per_atom": 5.71, "band_gap_eV": 4.3, "gap_is_direct": true, "least_direct_gap_eV": 4.3, "density_g_per_cm3": 4.6, "volume_Å3_per_atom": 15.35, "magnetic_order": "none", "dimensions_of_bonding": 3, "is_polar": true, "nearest_neighbours_Å": {"Al–O": 1.75, "Ga–O": 1.82, "Ba–O": 2.66}, "neighbours": {"Ba": "8 O (7 at 2.66 to 3.04 and 1 at 3.45 Å), 3 Al (1 at 3.38, 1 at 3.46 and 1 at 3.56 Å) and 2 Ga at 3.46 and 3.49 Å [2 more O at 3.67 to 3.76 Å]", "Ga": "4 O (1 at 1.82, 2 at 1.84 and 1 at 1.85 Å) [GaO₄ tetrahedron, angles 100 to 118°]", "Al": "4 O (1 at 1.75 and 3 at 1.76 Å) [AlO₄ tetrahedron, angles 103 to 113°]", "O1 and O5": "2 Al at 1.75 to 1.76 Å (129 to 136° apart) and 2 Ba at 2.78 to 3.04 Å", "O2": "2 Ga at 1.85 Å (118° apart) and 2 Ba at 2.77 Å", "O3": "1 Al at 1.76 Å, 1 Ga at 1.84 Å (Al–O–Ga 151°) and 3 Ba (1 at 2.72, 1 at 3.02 and 1 at 3.45 Å)", "O4": "2 Ga at 1.82 and 1.84 Å (124° apart) and 1 Ba at 2.66 Å"}, "shortest_distances_of_other_pairs_Å": {"Ga–Ga": 3.16, "Al–Al": 3.18, "Ga–Al": 3.49}, "lowest_mixture_of_other_formulas": [{"formula": "BaAl2O4", "space_group": "P6_3", "share_of_atoms": 0.5, "formation_energy_eV_per_atom": -3.326, "structure_is_from": "the Materials Project"}, {"formula": "BaGa2O4", "space_group": "Cmc2_1", "share_of_atoms": 0.5, "formation_energy_eV_per_atom": -2.454, "structure_is_by_analogy": true}], "energy_above_that_mixture_meV_per_atom": 14}, "structure": {"cell": {"a": 9.173, "b": 5.259, "c": 8.917, "beta": 91.87}, "sites": [["Ba", "4c", 0.008, 0, 0.24], ["Ga", "4c", 0.1656, 0.47, 0.5551], ["Al", "4c", 0.1669, 0.522, 0.9451], ["O", "2a", 0, 0.6476, 0], ["O", "2b", 0, 0.2884, 0.5], ["O", "4c", 0.1657, 0.5815, 0.7507], ["O", "4c", 0.1797, 0.7475, 0.435], ["O", "4c", 0.1829, 0.194, 0.9803]], "relaxed_in": "r²SCAN", "before_relaxation": {"source": "a calculated one from the Alexandria database", "space_group": "C2", "cell": {"a": 9.303, "b": 5.327, "c": 8.996, "beta": 91.93}, "sites": [["Ba", "4c", 0.008, 0, 0.2406], ["Ga", "4c", 0.1659, 0.4729, 0.5546], ["Al", "4c", 0.1671, 0.5222, 0.9451], ["O", "2a", 0, 0.6441, 0], ["O", "2b", 0, 0.2917, 0.5], ["O", "4c", 0.1655, 0.5853, 0.751], ["O", "4c", 0.1804, 0.7496, 0.4341], ["O", "4c", 0.1843, 0.1953, 0.9794]]}}, "notes_on_the_results": {"notes": ["Through its 8 O, Ba shares a face with 1 Ba, edges with 2 Ga and 3 Al, and corners with 7 Ba, 3 Ga and 3 Al. Through its 4 O, Ga shares edges with 2 Ba, and corners with 3 Ba, 3 Ga (Ga–O–Ga 118 to 124°) and 1 Al. Through its 4 O, Al shares edges with 3 Ba, and corners with 3 Ba, 1 Ga and 3 Al (Al–O–Al 129 to 136°).", "No moments survive from a start with parallel spins.", "The band gap is direct, at Γ."]}, "run_times": {"relaxation_and_ground_state": ["The learned potential PET-MAD, first guess at the structure, which DFT may not use (14 atoms): 15 s on 4 vCPUs (Intel Xeon).", "r²SCAN single point, 2 runs (14 atoms): 27 s (50 k-points, spin-polarised) and 35 s (180 k-points) on 4 vCPUs (AMD EPYC).", "r²SCAN relaxation (14 atoms, 50 k-points, 6 steps): 8 s on 16 vCPUs (AMD EPYC).", "r²SCAN single point with band energies (14 atoms, 50 k-points, bands at 78 k-points): 12 s on 16 vCPUs (AMD EPYC).", "r²SCAN single point with band energies (14 atoms, 50 k-points, bands at 5 k-points): 16 s on 4 vCPUs (AMD EPYC).", "Together these used 12 vCPU-minutes."]}}